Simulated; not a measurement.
{"formula": "InSn3", "space_group": "Immm", "property": "Bader charges", "method": {"name": "r²SCAN, with Bader's analysis of the density", "program": "our DFT code", "known_error": "In our tests on over 100 crystals, our DFT code's and VASP's mean charges of an element differed by 0.01 e in the median, and by about 0.3 e at most, in perchlorates, where our DFT code's match a calculation with all the electrons."}, "notes": ["Sites are numbered by element in the order of the structure's list, and are given only where an element's atoms differ by 0.05 e or more.", "A Bader charge is not an oxidation state: in a salt it's usually smaller, and in an alloy it also counts how the atoms share the space.", "Our own script averages the atoms' charges, and gives any maximum of the density on a bond between two like atoms of a non-metal or metalloid to those atoms.", "Electrons between the atoms, as in an electride, count as an atom's unless the density has a maximum there.", "The values leave out spin–orbit coupling.", "The remaining notes are on the crystal's structure and ground state.", "r²SCAN puts grey tin, the reference for Sn, about 0.1 eV per atom too far below white tin, the metal (against the real difference in Mehl et al., arXiv:2010.07168). So a metal's formation energy can be about 0.1 eV too high for each Sn atom, as our fit to measured intermetallics also finds, with a wide scatter. That changes its energy above the hull only where elemental Sn is a competing phase."], "values": {"mean_charges_e": {"In": 0.14, "Sn": -0.05}, "charges_of_unlike_sites_e": {"Sn1": -0.08, "Sn2": -0.03}, "mean_basin_volumes_Å3": {"In": 25.3, "Sn": 27.8}}, "structure": {"cell": {"a": 3.241, "b": 5.546, "c": 12.102}, "sites": [["In", "2a", 0, 0, 0], ["Sn", "2c", 0.5, 0.5, 0], ["Sn", "4i", 0, 0, 0.2503]], "relaxed_in": "r²SCAN", "starting_structure": "a calculated one from the Alexandria database"}, "ground_state": {"method": "r²SCAN", "program": "our DFT code", "energy_above_hull_meV_per_atom": 89, "magnetic_order": "none"}, "notes_on_the_results": {"notes": ["The remaining notes are on the crystal's structure and ground state.", "The crystal's relaxation began in space group Imm2 with 4 atoms in the primitive cell, and ended within 0.03 Å of the higher symmetry of space group Immm."]}, "run_times": {"this_property": ["Our DFT code, r²SCAN single point with Bader charges (4 atoms, 1,920 k-points): 68 s on 4 vCPUs (Intel Xeon)."]}}